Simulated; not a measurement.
{"formula": "KFeIO6", "space_group": "P312", "property": "electric field gradients and quadrupole couplings", "method": {"name": "r²SCAN", "program": "dft", "known_error": "In our tests on 74 crystals, none a known magnet or with a U, 83 quadrupole couplings lay typically 10% from the measured ones, but small ones can be far off, and in four salts with nearly degenerate d orbitals Fe's Mössbauer splittings were mostly 1.6 to 3 times too large."}, "notes": ["The gradients are for atoms at rest. Vzz is the tensor's principal value of largest size. A coupling is the size of eQVzz/h, for the isotope's tabulated quadrupole moment Q (Stone, IAEA, INDC(NDS)-0833, 2021).", "Spin–orbit coupling is left out, which can move the gradients at and beside I. In our tests it moved some heavy elements' by next to nothing, and Bi's in Bi₂Se₃ by over half.", "The remaining notes are on the crystal's structure and ground state.", "r²SCAN can choose the wrong magnetic order, or give one to a crystal that really has none."], "caution": "Some of these results are doubtful; see the notes after them.", "values": {"sites": {"K": {"Vzz_1e21_V_per_m2": -2.56, "asymmetry": 0.02, "isotope": "39K", "quadrupole_coupling_size_MHz": 3.73, "highest_NQR_line_MHz": 1.87}, "Fe": {"Vzz_1e21_V_per_m2": -14.1, "asymmetry": 0.14}, "I": {"Vzz_1e21_V_per_m2": -5.1, "asymmetry": 0.93, "isotope": "127I", "quadrupole_coupling_size_MHz": 84.8, "highest_NQR_line_MHz": 22.7}, "O": {"Vzz_1e21_V_per_m2": 12.8, "asymmetry": 0.39, "isotope": "17O", "quadrupole_coupling_size_MHz": 7.95, "highest_NQR_line_MHz": 2.32}}}, "structure": {"cell": {"a": 5.049, "c": 6.009}, "sites": [["K", "1a", 0, 0, 0], ["Fe", "1d", "1/3", "2/3", 0.5], ["I", "1f", "2/3", "1/3", 0.5], ["O", "6l", 0.3857, 0.0021, 0.6779]], "relaxed_in": "r²SCAN", "starting_structure": "a calculated one, made by putting other elements into a structure from the Materials Project or the Crystallography Open Database and relaxing it with the learned potential PET-OMat"}, "ground_state": {"method": "r²SCAN", "program": "dft", "energy_above_hull_meV_per_atom": 20, "magnetic_order": "antiferromagnetic"}, "notes_on_the_results": {"notes": ["The gradients are those of the magnetic state, whose order, uneven filling of the orbitals or slight distortion can give a site a gradient or an asymmetry that the structure's symmetry forbids. Where it makes a site's atoms differ, the largest is given. Vzz runs from −5.10 to +3.06 at I, from −2.56 to −2.32 at K, from −14.1 to +5.0 at Fe and from +10.5 to +12.8 at O. An NQR line leaves out the hyperfine field of that order, which would split it.", "Where the asymmetry is near 1, Vzz's sign and axis say little.", "The remaining notes are on the crystal's structure and ground state.", "The pattern of the opposed spins is in doubt, since the order that was lowest in rougher runs seems to lack a change of structure by which the ground state gained.", "In its magnetic order, a distortion strains the crystal by up to 1.0% and shifts atoms by up to 0.07 Å, which is averaged out in the structure that is given.", "The ground state's band edges weren't searched for again with spin–orbit coupling, so its gap with that may be too wide.", "Without a U, the gap in r²SCAN of a compound with moments on an open d shell can be several times too narrow."]}, "run_times": {"this_property": ["r²SCAN single point with electric field gradients, 3 runs (36 atoms, 360 k-points, spin-polarised): 5.0 to 23 min each on 16 vCPUs (Intel Xeon), summing to 34 min.", "r²SCAN single point (36 atoms, 360 k-points, spin-polarised): 17 min on 16 vCPUs (Intel Xeon).", "Together these used 14 vCPU-hours."]}}